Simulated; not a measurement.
{"formula": "C11H11F5O3S", "space_group": "P-1", "property": "relaxed structure and formation energy", "method": {"name": "r²SCAN+rVV10", "program": "dft", "known_error": "On molecular and organic crystals with hydrogen in our tests, none with a Hubbard U, it put 14 formation energies 0.1 eV per atom below their measured enthalpies, and made volumes 5% too small, on average. Its competing phases and elements may have used any of our builds. Put on one zero, their energies agreed within 0.13 meV per atom in nine of ten, but about one magnetic run in fifty ended in another state."}, "notes": ["The hull is built from a list of measured and predicted phases of these elements, in the same method. Most of those were relaxed by a learned potential and then loosely by DFT, which in a few left the potential's cell as it was.", "The formation energy leaves out zero-point energy, which matters with so much hydrogen.", "The cohesive energy is relative to free atoms, and not to free molecules.", "An organic compound can lie far above the hull and still keep, since its bonds change only over high barriers.", "The groups are judged by their atoms' distances, and leave out bonds to metals.", "A label such as C1 counts that element's sites, in the structure's order.", "The formation energy is relative to graphite, H₂ molecules, O₂ molecules, orthorhombic S₈ and F₂ molecules.", "Our list of phases has no other structure of this formula, so none was compared.", "In a crystal of molecules, the gap in r²SCAN+rVV10 was typically 35 to 45% narrower than by G₀W₀ in our tests."], "structure": {"cell": {"a": 8.321, "b": 8.816, "c": 8.826, "alpha": 101.34, "beta": 111.59, "gamma": 95.76}, "sites": [["C", "2i", -0.0051, 0.0177, 0.254], ["C", "2i", 0.0265, 0.1459, 0.1978], ["C", "2i", 0.0968, 0.212, 0.6703], ["C", "2i", 0.1387, 0.07, 0.7129], ["C", "2i", 0.2055, 0.3095, 0.6299], ["C", "2i", 0.2046, 0.1782, 0.1938], ["C", "2i", 0.2994, 0.0327, 0.7126], ["C", "2i", 0.3631, 0.268, 0.6285], ["C", "2i", 0.3743, 0.6673, 0.4122], ["C", "2i", 0.4096, 0.1292, 0.6712], ["C", "2i", 0.3977, 0.3137, 0.1081], ["H", "2i", 0.0257, 0.7552, 0.3304], ["H", "2i", 0.1119, 0.965, 0.2834], ["H", "2i", 0.1704, 0.4172, 0.597], ["H", "2i", 0.2877, 0.6653, 0.2839], ["H", "2i", 0.3419, 0.9274, 0.7438], ["H", "2i", 0.32, 0.5735, 0.4529], ["H", "2i", 0.3916, 0.4014, 0.0362], ["H", "2i", 0.393, 0.7813, 0.4982], ["H", "2i", 0.4207, 0.2045, 0.0442], ["H", "2i", 0.5, 0.3574, 0.2344], ["H", "2i", 0.4691, 0.9056, 0.3273], ["O", "2i", 0.2276, 0.2881, 0.1162], ["O", "2i", 0.319, 0.1062, 0.2556], ["O", "2i", 0.4598, 0.367, 0.5832], ["S", "2i", 0.1297, 0.7288, 0.8702], ["F", "2i", 0.0159, 0.4294, 0.219], ["F", "2i", 0.1061, 0.7386, 0.0434], ["F", "2i", 0.1682, 0.7072, 0.7011], ["F", "2i", 0.2711, 0.618, 0.9306], ["F", "2i", 0.2909, 0.8751, 0.9628]], "relaxed_in": "r²SCAN+rVV10", "before_relaxation": {"source": "a measured one from the Crystallography Open Database", "space_group": "P-1", "cell": {"a": 8.471, "b": 8.861, "c": 8.96, "alpha": 99.48, "beta": 110.84, "gamma": 95.68}, "sites": [["C", "2i", 0.0038, 0.0232, 0.2557], ["C", "2i", 0.0344, 0.1497, 0.1971], ["C", "2i", 0.0913, 0.2075, 0.6696], ["C", "2i", 0.13, 0.0646, 0.7106], ["C", "2i", 0.2006, 0.3051, 0.631], ["C", "2i", 0.2111, 0.1801, 0.1922], ["C", "2i", 0.2865, 0.0256, 0.7095], ["C", "2i", 0.355, 0.2628, 0.6302], ["C", "2i", 0.3849, 0.6715, 0.4094], ["C", "2i", 0.3973, 0.1226, 0.67], ["C", "2i", 0.3998, 0.3117, 0.1009], ["H", "2i", 0.0137, 0.7628, 0.3313], ["H", "2i", 0.1029, 0.9756, 0.2846], ["H", "2i", 0.1712, 0.4009, 0.605], ["H", "2i", 0.3132, 0.6787, 0.2984], ["H", "2i", 0.3171, 0.9304, 0.7365], ["H", "2i", 0.3276, 0.5895, 0.443], ["H", "2i", 0.4009, 0.3849, 0.0302], ["H", "2i", 0.4031, 0.7709, 0.4849], ["H", "2i", 0.4256, 0.2129, 0.0558], ["H", "2i", 0.4865, 0.3547, 0.2108], ["H", "2i", 0.4977, 0.9066, 0.3299], ["O", "2i", 0.2324, 0.2858, 0.1097], ["O", "2i", 0.3219, 0.1089, 0.2566], ["O", "2i", 0.4529, 0.3646, 0.5879], ["S", "2i", 0.1172, 0.7237, 0.8725], ["F", "2i", 0.0243, 0.4276, 0.2097], ["F", "2i", 0.0911, 0.7328, 0.0396], ["F", "2i", 0.1565, 0.7043, 0.7094], ["F", "2i", 0.2528, 0.6128, 0.9327], ["F", "2i", 0.272, 0.8649, 0.9579]]}}, "values": {"formation_energy_eV_per_atom": -0.528, "energy_above_hull_meV_per_atom": 351, "cohesive_energy_eV_per_atom": 4.61, "band_gap_eV": 2.58, "gap_is_direct": true, "least_direct_gap_eV": 2.58, "density_g_per_cm3": 1.82, "volume_Å3_per_atom": 9.35, "magnetic_order": "none", "covalent_groups_of_non_metals_per_formula_unit": {"C11H11F5O3S": 1}, "dimensions_of_bonding": 0, "is_polar": false, "nearest_neighbours_Å": {"C–H": 1.08, "C–O": 1.22, "C–C": 1.36, "S–F": 1.6}, "neighbours": {"C1, C3, C5, C7 and C10": "1 H at 1.08 to 1.09 Å and 2 C at 1.36 to 1.44 Å (C–C–C 120 to 142°)", "C2": "2 C at 1.36 and 1.50 Å (115° apart) and 1 S at 1.80 Å", "C4": "3 C (1 at 1.41, 1 at 1.42 and 1 at 1.44 Å)", "C6": "2 O at 1.22 and 1.33 Å (123° apart) and 1 C at 1.50 Å", "C8": "1 O at 1.34 Å and 2 C at 1.40 Å", "C9 and C11": "3 H at 1.09 Å and 1 O at 1.43 to 1.44 Å", "H1, H2, H3, H4, H5, H6, H7, H8, H9, H10 and H11": "1 C at 1.08 to 1.09 Å", "O1 and O3": "2 C at 1.33 to 1.44 Å (115 to 118° apart)", "O2": "1 C at 1.22 Å", "S": "5 F (3 at 1.60, 1 at 1.61 and 1 at 1.62 Å) and 1 C at 1.80 Å", "F1, F2, F3, F4 and F5": "1 S at 1.60 to 1.62 Å"}, "lowest_mixture_of_other_formulas": [{"formula": "(H3O)(HF)F", "space_group": "P2_1/c", "share_of_atoms": 0.452, "formation_energy_eV_per_atom": -1.46, "structure_is_from": "the Materials Project"}, {"formula": "C", "share_of_atoms": 0.355}, {"formula": "(H3O)F", "space_group": "Pnma", "share_of_atoms": 0.161, "formation_energy_eV_per_atom": -1.363, "structure_is_from": "the Materials Project"}, {"formula": "S", "share_of_atoms": 0.032}], "energy_above_that_mixture_meV_per_atom": 351}, "measured": ["Measured at 100 K: a = 8.471 Å, b = 8.861 Å, c = 8.960 Å, α = 99.48°, β = 110.84° and γ = 95.68° (Ponomarenko et al., The Journal of organic chemistry, 2016; COD 4032036). The relaxed volume is 5.1% smaller. In the measured cell, the relaxed fractional coordinates put every atom but H within 0.17 Å of its measured place, and every H within 0.24 Å. A measured place of H is often rough, above all where it was found with X-rays, which hardly see H and put it too near the atom that it is bonded to."], "notes_on_the_results": {"notes": ["DFT reaches this structure both by itself and after a learned potential has taken the relaxation's first steps. No distortion of lower symmetry was looked for, except any that an order of spins or orbitals brings, so the crystal may be unstable against one.", "Its volume ends 5% smaller than in the measured structure from which it began. The calculation leaves out thermal and zero-point expansion.", "The strongest bonds, judged by their lengths, form separate C₁₁H₁₁O₃SF₅ groups, and the shortest contact between those is H–O at 2.32 Å. Between atoms other than H it is O–F at 2.88 Å.", "No moments survive from a start with parallel spins.", "The band gap is direct, at the zone-boundary point k = (0, 0.5, 0). The conduction bands are as low at Γ, to within 0.01 eV. Here k is in the reciprocal axes of the conventional cell."]}, "run_times": {"relaxation_and_ground_state": ["The learned potential PET-MAD, first guess at the structure, which DFT may not use (62 atoms): 67 s on 4 vCPUs (AMD EPYC).", "r²SCAN+rVV10 single point, 2 runs (62 atoms, 18 k-points, spin-polarised): 20 to 21 s each on 16 vCPUs (Intel Xeon).", "r²SCAN+rVV10 relaxation, 4 runs (62 atoms): from 13 s (18 k-points, 2 steps) to 67 s (18 k-points, 18 steps) on 16 vCPUs (Intel Xeon), summing to 3.1 min.", "r²SCAN+rVV10 single point with band energies, 2 runs (62 atoms, 18 k-points): 21 s (bands at 18 k-points) and 39 s (bands at 77 k-points) on 16 vCPUs (Intel Xeon).", "Together these used 82 vCPU-minutes."]}}